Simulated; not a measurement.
{"formula": "Ba2TiVS6", "space_group": "C2/m", "property": "magnetic ground state among collinear orders", "method": {"name": "r²SCAN", "program": "dft", "known_error": "On insulators without a U in our tests, it told rightly whether a magnet has a net moment or is an antiferromagnet in 124 of 135, missed measured ordered moments by 0.4 μB on average, and gave an order to 9 of 22 that really have none. Its competing phases and elements may have used any of our builds. Put on one zero, their energies agreed within 0.13 meV per atom in nine of ten, but about one magnetic run in fifty ended in another state."}, "notes": ["The moments are spins alone, and a site's is that within a sphere whose radius is about 0.4 of its atom's shortest bond.", "A label such as Ti3 counts that element's sites, in the structure's order."], "caution": "Some of these results are doubtful; see the notes after them.", "structure": {"cell": {"a": 30.667, "b": 6.784, "c": 22.914, "beta": 130.36}, "sites": [["Ba", "4i", 0.047, 0, 0.7362], ["Ba", "4i", 0.0935, 0, 0.5254], ["Ba", "4i", 0.1541, 0, 0.2195], ["Ba", "4i", 0.2013, 0, 0.0203], ["Ba", "4i", 0.3002, 0, 0.4852], ["Ba", "4i", 0.3438, 0, 0.2877], ["Ba", "4i", 0.4016, 0, 0.9674], ["Ba", "4i", 0.449, 0, 0.76], ["Ti", "2a", 0, 0, 0], ["Ti", "2d", 0, 0.5, 0.5], ["Ti", "4i", 0.1184, 0, 0.3723], ["Ti", "4i", 0.2583, 0, 0.7502], ["Ti", "4i", 0.3729, 0, 0.1151], ["V", "4i", 0.0246, 0, 0.8989], ["V", "4i", 0.2057, 0, 0.8268], ["V", "4i", 0.2769, 0, 0.6377], ["V", "4i", 0.4802, 0, 0.608], ["S", "4i", 0.0437, 0, 0.2389], ["S", "4i", 0.0943, 0, 0.0384], ["S", "4i", 0.1533, 0, 0.7043], ["S", "4i", 0.2062, 0, 0.5081], ["S", "4i", 0.2896, 0, 0.9937], ["S", "4i", 0.3469, 0, 0.7861], ["S", "4i", 0.4088, 0, 0.47], ["S", "4i", 0.4574, 0, 0.2606], ["S", "8j", 0.025, 0.2452, 0.0943], ["S", "8j", 0.0296, 0.2554, 0.5972], ["S", "8j", 0.0805, 0.2529, 0.3947], ["S", "8j", 0.0828, 0.2454, 0.8969], ["S", "8j", 0.1669, 0.2494, 0.8436], ["S", "8j", 0.1714, 0.2479, 0.3554], ["S", "8j", 0.2238, 0.2419, 0.6548], ["S", "8j", 0.2263, 0.2695, 0.1563]], "relaxed_in": "r²SCAN", "starting_structure": "a calculated one from the Alexandria database"}, "values": {"magnetic_order": "ferromagnetic", "kind_of_order_is_decided_in_this_method": false, "net_moment_μB_per_formula_unit": 1.0, "magnetisation_T": 0.051, "site_moments_μB": {"Ti3": 0.09, "Ti5": 0.03, "Ti1": 0.14, "Ti2": 0.13, "V2": 0.18, "V3": 1.04, "V1": 1.26, "V4": 1.2, "S9": -0.04, "S7": -0.04, "S14": -0.06, "S4": -0.07, "S8": -0.06}, "list_of_orders_from_another_structure_or_filling": [{"order": "parallel spins", "energy_meV_per_magnetic_atom": 0}, {"order": "spins opposed in all of the V–V pairs at 5.95 Å and none at 6.57 Å", "energy_meV_per_magnetic_atom": 2.2}, {"order": "spins opposed in none of the V–V pairs at 5.95 Å and 1/3 at 6.57 Å", "energy_meV_per_magnetic_atom": 9.1}, {"order": "spins opposed in half of the V–V pairs at 5.95 Å and 1/3 at 6.57 Å", "energy_meV_per_magnetic_atom": 11.3}]}, "ground_state": {"method": "r²SCAN", "program": "dft", "energy_above_hull_meV_per_atom": 55}, "notes_on_the_results": {"notes": ["By their coarse meshes of k-points, the list's energies can be several meV off.", "The runs in the list of orders had another structure, spin state or filling of the orbitals than the ground state, so their energies don't measure the coupling of its spins.", "The crystal's relaxation began in space group R-3m with 20 atoms in the primitive cell, and didn't keep that symmetry.", "Another structure of this formula, one from the Materials Project in space group P-3m1, lies 27 meV per atom below the crystal.", "The magnetic order is undecided, since the lowest states are too close to rank with confidence. One of them has a net moment of 0.2 μB per formula unit, and the values are for another.", "This is the lowest state found from 12 collinear starts. The list's distances and energies, per magnetic atom, are from rougher runs with fewer k-points, on the structure to which parallel spins first relaxed. With the two compared states relaxed and with the full k-points, the best other state (spins opposed in none of the pairs at 5.95 Å and half at 6.57 Å) lies 2.4 meV per magnetic atom higher. The list leaves out further states, from +13.2 up. The atoms that count as magnetic here are 3/4 of the V.", "Parallel spins gain 120 meV per magnetic atom on leaving the crystal's symmetry, under which the electrons share a degenerate level's orbitals equally. That comes from filling some of those orbitals rather than others, together with the distortion, and mostly from the filling if the atoms hardly move.", "Calculated moments can open a gap as narrow as this crystal's in one that is really a metal, as r²SCAN's do in TaSe₂, though a real gap may also be wider."]}}